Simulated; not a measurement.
{"fragment": "O", "formula": "O", "covered_by": "acac*, 3 in the cell, or 1.7 a nm²", "abbreviations": {"acac": "acetylacetonate, C5H7O2"}, "face": "Rh(211)", "about": "Part of a network of reactions for the thermal atomic layer deposition of Rh on itself. The slab was cut from the crystal at rev-vdW-DF2's lattice (a = 3.811 Å), and is 8.4 Å thick, with its lowest 50% of atoms held. It has (111) terraces three atoms wide, between (100) steps. In rev-vdW-DF2's tests of this slab with Cl, CO and an adatom, a finer k-mesh than the energies' moved an energy of adsorption by up to 0.02 eV (1.3%), a wider cell (where the site was the same) by 0.006 eV (0.4%), and more held layers by 0.03 eV (1.7%), where the percentages are of those energies' mean size. The clean slab has no moment in rev-vdW-DF2, but r²SCAN+rVV10 has a magnetic state that is 2 meV an atom lower, which isn't used.", "method": "Plane-wave PAW DFT in our DFT code. rev-vdW-DF2 made the structures and vibrations, from starts that learned potentials proposed, and r²SCAN+rVV10, optB88-vdW and RPBE are single points on those structures. optB88-vdW is close kin to rev-vdW-DF2, so their agreement shows little. RPBE has no dispersion, so it binds large fragments too weakly, to the slab and to each other. A star marks what is adsorbed. Energies are electronic, with no zero-point energy unless they say so. PET-MAD ran with D3 dispersion. The slab is Rh120, with its lowest 60 atoms held, in a cell of 1.78 nm² by 25 Å, with a dipole correction. Its k-mesh is 2×2 shifted for structures and 2×2 shifted for energies, which are extrapolated from a Gaussian smearing of 0.2 eV. Each energy had a search for lower electronic states. rev-vdW-DF2's also tested for a magnet, and the other methods have spin only where it found one. In a bond or a structure the slab's atoms are marked (s) and the layer's (l), and z is from the slab's highest atom under the layer alone. Atoms count as bonded within 1.22 times the sum of their covalent radii plus 0.1 Å, and hollows of different stacking aren't told apart. Wavenumbers are with the slab held still, so by the reduced mass the stretch of a bond to one of its atoms is too low, by up to about half where that atom is much the lighter. The layer is held still too, so the stretch of a heavy atom's bond to one of its light atoms can be several times too low. The layer's copies are spectators, and whatever the equation names is added to them. Every structure has that same count, which stay whole on the slab but are arranged anew, and its energy is taken against the layer alone, as its own search arranged it, which needn't be the lowest way. What is added can squeeze the spectators into the rest of a small cell, which can cost more than on a wide face at this coverage. Only a metal atom that is added, bare or in a complex, may bond to spectators, and not if one of its ligands is their like. Any other bond to one counts as another species, and so as another step. Whether such a layer would form, or last at a process's temperature, isn't tested here.", "the_layer_alone_in_rev-vdW-DF2": {"copies_by_their_bonds": {"C to 1 Rh (×2); O to 1 Rh (×2)": 2, "C to 1 Rh (×3); O to 1 Rh (×2)": 1}}, "known_errors": ["Against 9 binding energies of H, O and small molecules on Ru, Rh and Ir, derived from measurements, the mean absolute error was 0.33 eV (29% of the mean size) in rev-vdW-DF2, 0.49 (43%) in r²SCAN+rVV10, 0.33 (29%) in optB88-vdW and 0.29 (25%) in RPBE. In rev-vdW-DF2, all of them were too strong. RPBE's error is mostly that of NH₃ and two alkanes, which it binds too weakly or not at all. In rev-vdW-DF2, 7 differences between them of over 0.2 eV (0.61 on average) were 25% off, and 100% had the right sign. So rev-vdW-DF2 missed our pass mark (0.2 eV and 25%, with differences under 50% off and 85% right in sign). Trends between faces are barely tested. No measured case had a halogen, a precursor or a large ligand, or was on Mo or a compound.", "That check is of clean faces. Among spectators only two values were checked, water's binding among O on Ru and CO's barrier to burning among O on Rh (with 0.44 of a layer, against the measured 0.5), and the mean absolute error was 0.18 eV (20% of the mean size) in rev-vdW-DF2, 0.33 (37%) in r²SCAN+rVV10, 0.18 (21%) in optB88-vdW and 0.27 (30%) in RPBE. These are too few for a pass.", "A lower arrangement may exist. A fragment that is no step's reactant has seldom had such a start.", "Of 161 random states and tops on covered faces, a search twice as long from another seed found one lower by over 0.1 eV for 29 (18%), by 1.12 eV at most, and only a higher one for 25. It found one for 1 of the 2 that had none.", "In 14 random cases with no spin in the narrower cells, VASP's r²SCAN+rVV10 gave the saddles' heights over their two ends within 0.008 eV of this program's on average (1.0% of their mean size), and 0.04 eV at worst."], "search": "The learned potential PET-MAD relaxed 66 starts, and then 32 changes to the lowest. Some were set aside, as a spectator broke up (6 starts). Another learned potential relaxed the lowest again. DFT relaxed 4 of the proposed structures.", "reaction": "H2O(g) → O* + H2(g)", "its_energy_eV": {"covered": {"rev-vdW-DF2": 0.08, "r²SCAN+rVV10": 0.09, "optB88-vdW": 0.0, "RPBE": 0.36, "range": "0.36 eV, 272% of their mean size (0.09 eV without RPBE)", "signs": "too near zero to tell"}, "clean": {"rev-vdW-DF2": 0.09, "r²SCAN+rVV10": 0.11, "optB88-vdW": 0.03, "RPBE": 0.37}}, "rise_from_the_clean_face_eV": {"rev-vdW-DF2": -0.02, "r²SCAN+rVV10": -0.01, "optB88-vdW": -0.03, "RPBE": -0.01, "range": "0.02 eV, of values near zero (0.02 eV without RPBE)", "signs": "too near zero to tell"}, "in_rev-vdW-DF2": {"bonded": "O to 2 Rh", "bonded_on_the_clean_face": "O to 2 Rh", "bonds_to_the_slab_Å": {"O1–Rh(s)": [1.88, 1.88]}, "bader_charge_e": -0.72, "work_function_eV": {"the_layer_alone": 4.52, "with_it": 4.62}, "wavenumbers_cm-1": "128 448 540", "to_the_nearest_spectators_Å": ["O1–H(l) 4.32", "O1–H(l) 4.36", "O1–O(l) 4.48"], "structure_Å": "O1 0.00 0.00 1.27; Rh(s) -0.50 1.31 0.03; Rh(s) 0.03 -1.39 0.01; H(l) 4.10 -1.13 2.02; H(l) 2.74 3.12 2.63; O(l) 0.56 -4.38 2.04"}, "notes": ["Some of the clean face's values are from a cell of another width."], "run_times": ["a search for a fragment's layers with the learned potential PET-MAD (260 atoms): 11,988 s on 16 vCPUs (AMD EPYC).", "anneals by molecular dynamics, and relaxations with a learned potential, and not DFT (162 atoms): 139 s on one shared H100.", "relaxations with a learned potential, and not DFT, 2 runs (162 to 163 atoms): 3 s each on one shared H100.", "rev-vdW-DF2 relaxation of a slab in our DFT code, 8 runs (162 to 163 atoms): 449 to 3,039 s each on 16 vCPUs (AMD EPYC, Intel Xeon).", "rev-vdW-DF2 single point on a slab in our DFT code, with a search for lower electronic states, 5 runs (162 to 163 atoms): 250 to 1,020 s each on 16 vCPUs (AMD EPYC, Intel Xeon).", "a search for a fragment's poses with the learned potential PET-MAD (121 atoms): 64 s on 16 vCPUs (Intel Xeon).", "a search for a fragment's poses among spectators with the learned potential PET-MAD (163 atoms): 679 s on 16 vCPUs (Intel Xeon).", "r²SCAN+rVV10 single point on a slab in our DFT code, with a search for lower electronic states, 2 runs (162 to 163 atoms): 286 to 335 s each on 16 vCPUs (AMD EPYC).", "optB88-vdW single point on a slab in our DFT code, with a search for lower electronic states, 2 runs (162 to 163 atoms): 106 to 415 s each on 16 vCPUs (AMD EPYC, Intel Xeon).", "RPBE single point on a slab in our DFT code, with a search for lower electronic states, 2 runs (162 to 163 atoms): 128 to 154 s each on 16 vCPUs (AMD EPYC, Intel Xeon).", "rev-vdW-DF2 force constants of an adsorbate by finite differences in our DFT code (163 atoms): 267 s on 16 vCPUs (AMD EPYC)."]}